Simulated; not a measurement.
{"formula": "K2CaMgBi2", "space_group": "P-4m2", "property": "orbital make-up of the electronic states", "method": {"name": "r²SCAN+rVV10, with Löwdin's projections of the states", "program": "our DFT code", "known_error": "In our tests on 61 crystals, our DFT code and VASP agreed within 0.05 eV on a centre and 1 point on a share nine times in ten, but another choice of orbitals often changes a share by 10 to 60% of itself, and typically moves a centre by 0.1 eV, or by 0.3 for an early metal's d and 0.7 for a metal's p."}, "notes": ["Our DFT code projects the states on free atoms' orbitals, made orthogonal by Löwdin's method, and our own script averages over energy, so counts and shares are approximate.", "A shell's centre is the mean energy of the middle 80% of its filled states, over all its element's atoms, and its marks are the means around their 10% and 90% points. Its count includes its share of the bonds, so a formally empty shell has one too.", "Energies are from the valence-band top, and states are counted down to −17 eV. A shell may have gaps between its marks, so its centre is a mean and needn't be a level. Weight in a distant band can pull a mark far out, and the centre too.", "The shares of the highest filled and the lowest empty state are means over any states that are degenerate with them. Those within 0.3 eV can differ, since a flatter band nearby can outweigh that state.", "The empty d shell of Ca is projected on for the shares, and not for the counts.", "The d shell of Ca is wide enough to take in part of the neighbours' states, so its weight in the filled states can be too high.", "These states are calculated without spin–orbit coupling, which would split Bi 6p, and could mix or swap the make-up of the band edges.", "The remaining notes are on the crystal's structure and ground state.", "The ground state's two gaps alone don't show whether spin–orbit coupling has inverted the bands.", "Without spin–orbit coupling, the gap in r²SCAN+rVV10 of a compound of Pb, Bi or Po can be far wider than the real one, as it is in PbTe and Bi₂Te₃.", "With spin–orbit coupling a gap in r²SCAN+rVV10 is usually too narrow, unless the bands are inverted, so it needn't be nearer the real one than the gap without."], "caution": "Some of these results are doubtful; see the notes after them.", "structure": {"cell": {"a": 5.086, "c": 8.408}, "sites": [["K", "2g", 0, 0.5, 0.3567], ["Ca", "1a", 0, 0, 0], ["Mg", "1b", 0.5, 0.5, 0], ["Bi", "2g", 0, 0.5, 0.788]], "relaxed_in": "r²SCAN+rVV10", "starting_structure": "a calculated one from the Open Quantum Materials Database"}, "values": {"filled_shells": {"K 3p": {"electrons_per_atom": 6.0, "centre_eV": -14.45, "lower_mark_eV": -14.5, "upper_mark_eV": -14.4}, "Bi 6s": {"electrons_per_atom": 1.8, "centre_eV": -9.5, "lower_mark_eV": -9.7, "upper_mark_eV": -8.8}, "Bi 6p": {"electrons_per_atom": 4.8, "centre_eV": -0.84, "lower_mark_eV": -2.3, "upper_mark_eV": -0.1}}, "shares_within_0.3_eV_of_the_valence_band_top_percent": {"Bi 6p": 84, "Ca 3d": 12, "the rest": 4}, "shares_within_0.3_eV_of_the_conduction_band_bottom_percent": {"Bi 6s": 21, "Bi 6p": 12, "Ca 3d": 3, "the rest": 65}, "shares_of_the_highest_filled_state_percent": {"Bi 6p": 79, "Ca 3d": 20, "the rest": 2}, "shares_of_the_lowest_empty_state_percent": {"Bi 6s": 24, "Bi 6p": 6, "the rest": 70}}, "ground_state": {"method": "r²SCAN+rVV10", "program": "our DFT code", "energy_above_hull_meV_per_atom": 4, "magnetic_order": "none"}, "notes_on_the_results": {"notes": ["The highest energy at which K 3p holds most of the states is −14.37 eV, and the next band begins 4.45 eV above that.", "At the conduction-band bottom the band is so light that few k-points lie near it, so the shares within 0.3 eV of it may be off by 10 points.", "The rest of the states lies in shells that aren't named, such as most elements' outer s, or in no orbital, as between the atoms. At the conduction-band bottom it is so large that the named shells are a poor description. Most metals' empty p shells aren't projected on, so their neighbours' counts and shares take in part of that weight."]}, "run_times": {"this_property": ["Our DFT code, r²SCAN+rVV10 single point with density of states, 2 runs (6 atoms, 75 k-points, 847-point k-mesh for the density of states): 11 to 12 s each on 16 vCPUs (AMD EPYC).", "Of these, the runs added for the analysis of the shells (methods run: r²SCAN+rVV10) used 3.2 vCPU-minutes.", "Of these, the runs added for the analysis of the band edges (methods run: r²SCAN+rVV10) used 2.9 vCPU-minutes.", "A calculation may also rest on runs that weren't added for it."]}}